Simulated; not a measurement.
{"formula": "Cd4Se3S", "space_group": "Pmn2_1", "property": "point defect", "of": {"defect": "S on Cd's site", "site": ["Cd", "2a", 0, 0.83, 0.4846]}, "method": {"name": "r²SCAN+rVV10 supercell at one k-point, searched from several starting structures in PBEsol, corrected for its size, and set against HSE06's band edges", "program": "VASP 6.6.1, with our DFT code for the band edges and the permittivity, and pydefect 0.10.1 for the correction", "known_error": "This sort of defect wasn't checked systematically, but donors' levels deeper than 0.1 eV were 0.4 eV from measured ones on average, and anion vacancies' 0.6 eV; formation energies were 0.5 eV off for Schottky and Frenkel pairs, nearly all in halides, and a like calculation of neutral oxygen vacancies was 0.8 eV off."}, "notes": ["Charges from +4 to −2 were calculated, in a supercell of 48 atoms whose images lie 10.2 Å apart. There, at one mean-value k-point, away from Γ, VASP relaxed 24 defect structures with PBEsol, and then, with r²SCAN+rVV10, the best at each charge that the defect held. A relaxation stops, often at its first step in the second functional, once it is predicted to gain under 4 meV more in the first or 8 meV in the second, and that gain is counted. One that runs out of steps may have up to 50 meV left. The size correction (after Kumagai and Oba) uses a static permittivity of 9.2 to 9.8 by axis. Of three sites it is on the one that is lowest at a charge of +4, by 0.04 and 0.11 eV in PBEsol. Its other charges were started only there, and on another site its levels may differ.", "The remaining notes are on the crystal's structure and ground state.", "The gap in r²SCAN+rVV10 is typically 20 to 30% too narrow, by our tests."], "caution": "Some of these results are doubtful; see the notes after them.", "values": {"host_band_gap_eV": 1.72, "stable_charges": [2, 1, 0, -2], "further_charges_may_be_stable": true, "transition_levels": [{"charges": "+2/+1", "above_valence_band_eV": 0.11, "below_conduction_band_eV": 1.62}, {"charges": "+1/0", "above_valence_band_eV": 0.49, "below_conduction_band_eV": 1.23}, {"charges": "0/-2", "above_valence_band_eV": 1.42, "below_conduction_band_eV": 0.3}], "formation_energy_with_fermi_level_at_valence_band_top_eV": {"+2": 1.55, "+1": 1.65, "0": 2.15, "-1": 3.67, "-2": 4.99}, "formation_energy_with_fermi_level_in_mid_gap_eV": 2.15, "growth_for_these_energies": {"favours_the_defect": "most", "chemical_potentials_from_elements_at_0_K_eV": {"S": -0.12, "Cd": -1.45}, "in_equilibrium_with": ["elemental Se", "solid CdS from the Materials Project"]}, "opposite_growth": {"chemical_potentials_from_elements_at_0_K_eV": {"S": -1.57, "Cd": 0.0}, "in_equilibrium_with": ["elemental Cd", "solid CdSe from the Materials Project"], "adds_to_formation_energy_eV": 2.9}, "unpaired_electrons": {"+2": 0, "+1": 1, "0": 0, "-2": 0}, "capture_of_a_carrier": {"charge_before": 1, "captures": "electron", "zero_phonon_line_eV": 1.23, "relaxation_energy_eV": 0.46, "mean_phonon_energy_meV": 25, "huang_rhys_factor": null, "classical_barrier_to_nonradiative_capture_eV": 0.32, "emission_peak_if_radiative_eV": 0.77, "emission_width_at_300_K_eV": 0.38}}, "structure": {"cell": {"a": 8.544, "b": 7.399, "c": 6.966}, "sites": [["Cd", "2a", 0, 0.1551, 0], ["Cd", "2a", 0, 0.83, 0.4846], ["Cd", "4b", 0.2437, 0.6707, 0.0009], ["Se", "2a", 0, 0.1633, 0.6203], ["Se", "4b", 0.2491, 0.3324, 0.1211], ["S", "2a", 0, 0.8316, 0.1202]], "relaxed_in": "r²SCAN+rVV10", "starting_structure": "a calculated one from the Alexandria database"}, "ground_state": {"method": "r²SCAN+rVV10", "program": "our DFT code", "energy_above_hull_meV_per_atom": 2, "magnetic_order": "none"}, "notes_on_the_results": {"notes": ["Aligned by the mean electrostatic potential, HSE06's valence-band top lies 0.29 eV below r²SCAN+rVV10's, and its conduction-band bottom 0.25 eV above r²SCAN+rVV10's, whose gap is 1.19 eV with the supercell's settings. Unless it is said below, a deep level stays put while those edges move, so its depth changes by that edge's shift.", "The level (0/−2) takes more than one electron at once, but there the charge −1 lies 0.10 eV higher, so near that a negative U isn't shown.", "At a charge of +2, it has 1 S at 2.07 Å and 3 Se at 2.43 to 2.72 Å, where Cd had 1 S at 2.54 Å and 3 Se at 2.64 Å. At a charge of +1, with one unpaired electron and 66% of the atoms' spin on one S and one Se, it has 1 S at 2.14 Å and 2 Se at 2.41 to 2.74 Å, where Cd had 1 S at 2.54 Å and 3 Se at 2.64 Å (of which 1 Se is now 3.07 Å away), and lies 0.5 Å off the site. At a charge of 0, it has 3 Se at 2.43 to 2.50 Å, where Cd had 1 S at 2.54 Å and 3 Se at 2.64 Å (of which 1 S is now 3.35 Å away), and lies 0.9 Å off the site. At a charge of −2, it has 1 Se at 2.23 Å and 1 Cd at 2.54 Å, where Cd had 1 S at 2.54 Å and 3 Se at 2.64 Å (of which 2 Se are now 3.37 to 3.88 Å away and 1 S is now 3.33 Å away), and lies 2.0 Å off the site, and one Se atom has moved 1.0 Å away from the defect's site.", "These energies put the crystal 2 meV per atom above its competing phases of other formulas, which is within the functional's error, so it is taken as level with them, which narrows the chemical potentials' range or fixes them.", "At a charge of +1 the defect can capture an electron from the conduction-band bottom, which frees 1.23 eV. The atoms then move, by 10.2 amu^½ Å in mass-weighted distance, and give 0.46 eV to phonons, so the emission peaks at 0.77 eV. Of that relaxation, 0.09 eV is the correction for the cell's size, mostly for the ions' polarisation beyond it. The motion and its forces are only those within the cell. By the forces that set off that motion, the phonons' mean energy is 25 meV, and so the Huang–Rhys factor is 19. That makes the band 0.25 eV wide at half its height in the cold, and 0.38 eV at 300 K. The two states' parabolas cross 0.32 eV up, which is the classical barrier to capture without light. Any error in HSE06's gap passes into these energies. Stiff modes rule the phonons' mean energy, and far softer ones the atoms' motion, so that Huang–Rhys factor can't be trusted. In our tests in GaN, this method's emission peaks were 0.15 to 0.9 eV too low.", "That near the valence-band top, and at so high a charge, (+2/+1) may not lie in the gap at all, given the error of the correction for the cell's size.", "The level (+2/+1) lies inside r²SCAN's own valence band, and would leave the gap if it moved with that edge to HSE06's. At a charge of −2 it has moved so far that it is really an interstitial beside a vacancy. Places off the site weren't searched at a charge of +4, and so small an ion may lie lower at one. Only the nearest neighbours are listed, so longer bonds may be left out."]}, "run_times": {"this_property": ["Our DFT code, r²SCAN single point, 2 runs (16 atoms): 14 s (24 k-points) and 53 s (96 k-points) on 4 vCPUs (AMD EPYC).", "Our DFT code, r²SCAN single point with band energies (16 atoms, 24 k-points, bands at 54 k-points): 22 s on 16 vCPUs (AMD EPYC).", "Our DFT code, r²SCAN single point with band energies, 2 runs (16 atoms, bands at 4 k-points): 22 s (24 k-points) and 43 s (54 k-points) on 4 vCPUs (AMD EPYC).", "Our DFT code, HSE06 single point (16 atoms, 36 k-points): 3.8 min on 16 vCPUs (AMD EPYC).", "Our DFT code, r²SCAN DFPT Γ-point phonons, permittivity and Born charges with their ground state (16 atoms, 54 k-points, 250-point k-mesh for the density and further k-points of its own for the field's response): 6.5 min on 16 vCPUs (AMD EPYC).", "pydefect, finite-size charge corrections, 24 runs: 2 to 3 s each on 4 vCPUs, summing to 53 s.", "Its runs, timed or not, include those on the perfect crystal, and any on an element, but not those behind its hull of competing phases."]}}